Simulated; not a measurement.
{"formula": "SiBrCl", "space_group": "Cc", "property": "electric field gradients and quadrupole couplings", "method": {"name": "r²SCAN+rVV10", "program": "dft", "known_error": "In our tests on 74 crystals, 83 quadrupole couplings of various elements lay typically 10% from the measured ones, and within 25% four times in five, though small ones can be far off."}, "notes": ["The gradients are for atoms at rest. Vzz is the tensor's principal value of largest size. A coupling is the size of eQVzz/h, for the isotope's tabulated quadrupole moment Q (Stone, IAEA, INDC(NDS)-0833, 2021).", "The remaining notes are on the crystal's structure and ground state.", "The gap of a halide in r²SCAN+rVV10 is typically 25 to 35% too narrow, by our tests."], "structure": {"cell": {"a": 6.947, "b": 14.488, "c": 3.964, "beta": 105.84}, "sites": [["Si", "4a", 0, 0.0438, 0], ["Br", "4a", 0.269, 0.1327, 0.1251], ["Cl", "4a", 0.2442, 0.3778, 0.3797]], "relaxed_in": "r²SCAN+rVV10", "starting_structure": "a calculated one from the Alexandria database"}, "values": {"sites": {"Si": {"Vzz_1e21_V_per_m2": -4.68, "asymmetry": 0.68}, "Br": {"Vzz_1e21_V_per_m2": 46.5, "asymmetry": 0.07, "isotope": "79Br", "quadrupole_coupling_size_MHz": 347, "highest_NQR_line_MHz": 174}, "Cl": {"Vzz_1e21_V_per_m2": 19.8, "asymmetry": 0.04, "Vzz_axis": "towards a neighbouring Si", "isotope": "35Cl", "quadrupole_coupling_size_MHz": 39.2, "highest_NQR_line_MHz": 19.6}}}, "ground_state": {"method": "r²SCAN+rVV10", "program": "dft", "energy_above_hull_meV_per_atom": 77, "magnetic_order": "none"}, "notes_on_the_results": {"notes": ["Among the atoms of Cl, Vzz lies along 2 different directions.", "By Löwdin's projections, Cl's p orbital along the axis of Vzz holds 1.54 electrons, and the two across it 1.91 each on average. These counts move charge from anions to cations, so they compare only between sites with like neighbours, and to about 0.03 electron. In our tests such counts followed large changes of a gradient, but not always those of about 10%."]}, "run_times": {"this_property": ["r²SCAN+rVV10 single point with electric field gradients (6 atoms, 240 k-points): 23 s on 4 vCPUs (Intel Xeon).", "r²SCAN+rVV10 single point (6 atoms, 240 k-points): 43 s on 4 vCPUs (Intel Xeon).", "Together these used 4.4 vCPU-minutes."]}}